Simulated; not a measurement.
{"pair": "Cd–Re", "atomic_numbers": [48, 75], "series": ["Short-range repulsion between Cd and another atom", "Short-range repulsion between Re and another atom"], "about": "The energy of two neutral atoms as they're pushed together, over that of the separate atoms in the same method. It sets how an ion scatters and slows in plasma etching, sputtering and implantation. Each value is that of the lowest electronic state found with the nuclei at rest. A real collision can be too fast to stay in that state, and can eject electrons, and in a solid the neighbours change the last few eV.", "method": "All-electron calculations in PySCF, spin-unrestricted, with scalar relativity (spin-free X2C), Gaussian nuclei, density fitting and no spin–orbit coupling. The basis is Dyall's uncontracted all-electron triple-zeta one, to which we added even-tempered diffuse functions, and d and f functions in its gaps. It has no counterpoise correction. Of the functionals, r²SCAN is the main one, and only ωB97M-V has a term for dispersion.", "search": "At each distance r²SCAN searched the spins and the numbers of filled σ, π, δ and φ orbitals, in the like double-zeta basis, with real orbitals and the symmetry C2v. It moved one electron at a time, tried the neighbouring distances' configurations and orbitals, and tried opposite spins on the two atoms. The other methods ranked up to twelve of its configurations within 2 eV of its lowest, in that basis. Its own lowest few and each of theirs were then run in the triple-zeta basis, where each method gives its lowest. They all start from r²SCAN's orbitals, so they can miss a state that it puts higher or lacks, as where Hartree–Fock would part the two spins further, or slide into another of the same symmetry. No solution's stability was tested, so one may be a saddle point, and too high. For each free atom, up to eight within 2 eV were run in every method. A d-block atom was also run from every high-spin filling of its s and d orbitals, and of their hybrids. Under about 100 eV, Hartree–Fock then made a like search of its own for the pair, and gives the lower of its two results. MP2 and CCSD(T) weren't run on that search's states.", "correlated_methods": "CCSD(T) is unrestricted MP2 in the triple-zeta basis, plus the difference between CCSD(T) and MP2 in the double-zeta one, without its highest empty orbitals. For the pair it's the lowest over the configurations that are lowest in r²SCAN, ωB97M-V or MP2. A run with an amplitude over 0.6 has broken down, and isn't counted, for the pair or for an atom. CCSD(T) also needs the same Hartree–Fock determinant in both bases. So under 100 eV it isn't given where a jump in the difference between their MP2 correlation energies suggests otherwise, as at about 0.2% of points. MP2 and CCSD(T) correlate the outer 19 of the 123 electrons, and are given only at distances where a gap still lies between those and the rest. In MP2 tests of four heavy pairs that freeze shallow shells, that raised the repulsion by up to 4% at 20 to 110 eV, and by up to 16% at a few eV.", "formulas": "ZBL, Kr–C and Molière aren't calculations of this pair. They're the general screened Coulomb formulas that simulators of sputtering and implantation use, with the last two on Firsov's screening length, as in SDTrimSP's manual (Mutzke et al., report IPP 2019-02).", "numerical_checks": "A sample of 89 pairs was searched again, about twice as widely. Atoms with open d shells are the hardest to search, and there is one such atom in 39 of those pairs, and two in 14. Of the sample's 1845 distances, the second search was over 0.05 eV lower at 5 (at worst by 0.08 eV, for Mg–La at 2.2 Å, or 4% of its energy of 2.11 eV), and the first at 4 (at worst by 0.12 eV, for Br–Zr at 2 Å, or 7.1% of its energy of -1.67 eV). At 24 test geometries of 12 pairs, a much finer grid, exact integrals on the same density, and dropping fewer nearly dependent functions each moved r²SCAN's repulsion by at most 0.004 eV, and at most 0.7%.", "lab_check": "This sort of pair hasn't been checked against measurements, which we have only for pairs of noble gases. Pairs of noble gases missed our check against 26 curves of 14 pairs, which were fitted to the scattering of fast beams between 1954 and 1974, and mostly come from one review (Leonas, Sov. Phys. Usp. 15, 266 (1973)). At the middles of those curves, from 0.4 to 78 eV, r²SCAN's closest approach is off by a mean 5.4% (the mark was 5%, the signed mean is +3.7% and the worst 13%), CCSD(T)'s by 5.4% and the ZBL formula's by 9.7%. In its changes between pairs, of a mean 0.61 Å, r²SCAN is off by 21% (the mark was a third), with the right sign in 219 of the 222 over 0.1 Å.", "doubts": ["All the methods lack spin–orbit coupling, which is strong in Re. In rough tests of six pairs with W, Pt, Pb or Bi (smeared r²SCAN without spin, in the double-zeta basis), it raised the repulsion by 8 to 48% at 2 to 5 eV, and moved it by up to 5% near 35 eV, and by at most 0.6% over 200 eV. So the last few eV are probably too low, and the free atom's spin needn't be the real one's.", "Some of these results are doubtful; see the notes after them."], "free_atoms_in_r²SCAN": {"Cd": {"spin": 0, "highest_filled_level_eV": -5.84}, "Re": {"spin": 5, "highest_filled_level_eV": -4.91}}, "energies_eV": [{"distance_Å": 0.4, "r²SCAN": 8015.2, "LDA": 7994.8, "PBE0": 8010.5, "ωB97M-V": 8015.4, "Hartree–Fock": 8024.5, "MP2": 8022.6, "CCSD(T)": 8022.8, "ZBL": 8776.5, "Kr–C": 7692.7, "Molière": 9292.2}, {"distance_Å": 0.45, "r²SCAN": 5535.5, "LDA": 5519.8, "PBE0": 5531.7, "ωB97M-V": 5535.5, "Hartree–Fock": 5540.4, "ZBL": 6187.4, "Kr–C": 5357.4, "Molière": 6724.7}, {"distance_Å": 0.5, "r²SCAN": 3930.9, "LDA": 3918.0, "PBE0": 3928.4, "ωB97M-V": 3931.6, "Hartree–Fock": 3936.3, "ZBL": 4462.4, "Kr–C": 3815.8, "Molière": 4940.4}, {"distance_Å": 0.6, "r²SCAN": 2137.9, "LDA": 2128.7, "PBE0": 2136.8, "ωB97M-V": 2139.3, "Hartree–Fock": 2143.7, "ZBL": 2446.7, "Kr–C": 2041.2, "Molière": 2753.3}, {"distance_Å": 0.7, "r²SCAN": 1225.3, "LDA": 1217.9, "PBE0": 1224.7, "ωB97M-V": 1226.7, "Hartree–Fock": 1231.4, "ZBL": 1414.3, "Kr–C": 1151.5, "Molière": 1581.3}, {"distance_Å": 0.8, "r²SCAN": 716.6, "LDA": 711.3, "PBE0": 716.5, "ωB97M-V": 718.1, "Hartree–Fock": 722.0, "ZBL": 850.5, "Kr–C": 674.5, "Molière": 927.6}, {"distance_Å": 0.9, "r²SCAN": 430.8, "LDA": 426.8, "PBE0": 430.9, "ωB97M-V": 432.2, "Hartree–Fock": 435.4, "ZBL": 527.9, "Kr–C": 405.9, "Molière": 552.9}, {"distance_Å": 1.0, "r²SCAN": 267.5, "LDA": 264.1, "PBE0": 267.6, "ωB97M-V": 268.6, "Hartree–Fock": 271.6, "MP2": 270.9, "CCSD(T)": 271.2, "ZBL": 336.5, "Kr–C": 249.2, "Molière": 333.7}, {"distance_Å": 1.1, "r²SCAN": 170.8, "LDA": 167.7, "PBE0": 170.9, "ωB97M-V": 171.7, "Hartree–Fock": 174.9, "MP2": 173.5, "CCSD(T)": 173.9, "ZBL": 219.6, "Kr–C": 155.2, "Molière": 203.4}, {"distance_Å": 1.2, "r²SCAN": 111.4, "LDA": 108.4, "PBE0": 111.5, "ωB97M-V": 112.2, "Hartree–Fock": 115.9, "MP2": 113.3, "CCSD(T)": 114.0, "ZBL": 146.3, "Kr–C": 97.77, "Molière": 125.0}, {"distance_Å": 1.3, "r²SCAN": 73.79, "LDA": 71.05, "PBE0": 74.05, "ωB97M-V": 74.66, "Hartree–Fock": 78.75, "MP2": 75.22, "CCSD(T)": 76.05, "ZBL": 99.4, "Kr–C": 62.13, "Molière": 77.41}, {"distance_Å": 1.4, "r²SCAN": 49.66, "LDA": 47.16, "PBE0": 50.0, "ωB97M-V": 50.58, "Hartree–Fock": 54.79, "MP2": 50.77, "CCSD(T)": 51.59, "ZBL": 68.7, "Kr–C": 39.77, "Molière": 48.2}, {"distance_Å": 1.5, "r²SCAN": 33.51, "LDA": 31.66, "PBE0": 34.17, "ωB97M-V": 34.78, "Hartree–Fock": 38.42, "MP2": 35.27, "CCSD(T)": 35.56, "ZBL": 48.23, "Kr–C": 25.6, "Molière": 30.17}, {"distance_Å": 1.6, "r²SCAN": 22.62, "LDA": 21.04, "PBE0": 23.28, "ωB97M-V": 23.91, "Hartree–Fock": 26.94, "MP2": 23.98, "CCSD(T)": 24.4, "ZBL": 34.34, "Kr–C": 16.56, "Molière": 18.97}, {"distance_Å": 1.8, "r²SCAN": 10.08, "LDA": 8.899, "PBE0": 10.68, "ωB97M-V": 11.31, "Hartree–Fock": 13.24, "MP2": 11.6, "CCSD(T)": 11.7, "ZBL": 18.04, "Kr–C": 7.014, "Molière": 7.582}, {"distance_Å": 2.0, "r²SCAN": 4.345, "LDA": 3.642, "PBE0": 4.845, "ωB97M-V": 5.475, "Hartree–Fock": 6.756, "MP2": 5.383, "CCSD(T)": 5.577, "ZBL": 9.846, "Kr–C": 3.009, "Molière": 3.068}, {"distance_Å": 2.2, "r²SCAN": 1.637, "LDA": 1.232, "PBE0": 2.083, "ωB97M-V": 2.495, "Hartree–Fock": 3.559, "MP2": 2.502, "CCSD(T)": 2.603, "ZBL": 5.532, "Kr–C": 1.304, "Molière": 1.254}, {"distance_Å": 2.4, "r²SCAN": 0.521, "LDA": 0.092, "PBE0": 0.846, "ωB97M-V": 1.093, "Hartree–Fock": 1.971, "MP2": 1.187, "CCSD(T)": 1.155, "ZBL": 3.176, "Kr–C": 0.57, "Molière": 0.517}, {"distance_Å": 2.6, "r²SCAN": 0.056, "LDA": -0.345, "PBE0": 0.254, "ωB97M-V": 0.438, "Hartree–Fock": 1.172, "MP2": 0.523, "CCSD(T)": 0.475, "ZBL": 1.852, "Kr–C": 0.251, "Molière": 0.215}, {"distance_Å": 2.8, "r²SCAN": -0.148, "LDA": -0.47, "PBE0": -0.005, "ωB97M-V": 0.131, "Hartree–Fock": 0.678, "MP2": 0.109, "CCSD(T)": 0.148, "ZBL": 1.093, "Kr–C": 0.111, "Molière": 0.09}], "closest_approach": {"about": "The turning point of a head-on collision with that energy in the centre-of-mass frame, by interpolating each method's energies.", "values": [{"energy_eV": 1, "distance_Å": {"r²SCAN": 2.292, "LDA": 2.23, "PBE0": 2.366, "ωB97M-V": 2.421, "Hartree–Fock": 2.659, "MP2": 2.446, "CCSD(T)": 2.434, "ZBL": 2.834, "Kr–C": 2.264, "Molière": 2.251}, "formulas'_errors_in_%_of_r²SCAN's_distance": {"ZBL": 23.6, "Kr–C": -1.2, "Molière": -1.8}, "of_the_methods_but_Hartree–Fock": {"spread_in_%_of_r²SCAN's_distance": 9.4, "against_ZBL": "all stop the atoms closer together"}}, {"energy_eV": 3, "distance_Å": {"r²SCAN": 2.079, "LDA": 2.04, "PBE0": 2.115, "ωB97M-V": 2.154, "Hartree–Fock": 2.256, "MP2": 2.152, "CCSD(T)": 2.163, "ZBL": 2.421, "Kr–C": 2.001, "Molière": 2.005}, "formulas'_errors_in_%_of_r²SCAN's_distance": {"ZBL": 16.4, "Kr–C": -3.8, "Molière": -3.6}, "of_the_methods_but_Hartree–Fock": {"spread_in_%_of_r²SCAN's_distance": 5.9, "against_ZBL": "all stop the atoms closer together"}}, {"energy_eV": 10, "distance_Å": {"r²SCAN": 1.802, "LDA": 1.773, "PBE0": 1.817, "ωB97M-V": 1.834, "Hartree–Fock": 1.882, "MP2": 1.839, "CCSD(T)": 1.843, "ZBL": 1.995, "Kr–C": 1.717, "Molière": 1.739}, "formulas'_errors_in_%_of_r²SCAN's_distance": {"ZBL": 10.7, "Kr–C": -4.7, "Molière": -3.5}, "of_the_methods_but_Hartree–Fock": {"spread_in_%_of_r²SCAN's_distance": 3.9, "against_ZBL": "all stop the atoms closer together"}}, {"energy_eV": 30, "distance_Å": {"r²SCAN": 1.528, "LDA": 1.513, "PBE0": 1.534, "ωB97M-V": 1.54, "Hartree–Fock": 1.57, "MP2": 1.542, "CCSD(T)": 1.545, "ZBL": 1.641, "Kr–C": 1.464, "Molière": 1.501}, "formulas'_errors_in_%_of_r²SCAN's_distance": {"ZBL": 7.4, "Kr–C": -4.2, "Molière": -1.8}, "of_the_methods_but_Hartree–Fock": {"spread_in_%_of_r²SCAN's_distance": 2.1, "against_ZBL": "all stop the atoms closer together"}}, {"energy_eV": 100, "distance_Å": {"r²SCAN": 1.226, "LDA": 1.219, "PBE0": 1.226, "ωB97M-V": 1.228, "Hartree–Fock": 1.237, "MP2": 1.23, "CCSD(T)": 1.232, "ZBL": 1.298, "Kr–C": 1.195, "Molière": 1.246}, "formulas'_errors_in_%_of_r²SCAN's_distance": {"ZBL": 5.9, "Kr–C": -2.5, "Molière": 1.7}, "of_the_methods_but_Hartree–Fock": {"spread_in_%_of_r²SCAN's_distance": 1.1, "against_ZBL": "all stop the atoms closer together"}}, {"energy_eV": 300, "distance_Å": {"r²SCAN": 0.975, "LDA": 0.973, "PBE0": 0.975, "ωB97M-V": 0.976, "Hartree–Fock": 0.978, "ZBL": 1.026, "Kr–C": 0.962, "Molière": 1.021}, "formulas'_errors_in_%_of_r²SCAN's_distance": {"ZBL": 5.2, "Kr–C": -1.4, "Molière": 4.7}, "of_the_methods_but_Hartree–Fock": {"spread_in_%_of_r²SCAN's_distance": 0.3, "against_ZBL": "all stop the atoms closer together"}}, {"energy_eV": 1000, "distance_Å": {"r²SCAN": 0.737, "LDA": 0.736, "PBE0": 0.737, "ωB97M-V": 0.738, "Hartree–Fock": 0.738, "ZBL": 0.767, "Kr–C": 0.726, "Molière": 0.786}, "formulas'_errors_in_%_of_r²SCAN's_distance": {"ZBL": 4.1, "Kr–C": -1.6, "Molière": 6.6}, "of_the_methods_but_Hartree–Fock": {"spread_in_%_of_r²SCAN's_distance": 0.2, "against_ZBL": "all stop the atoms closer together"}}, {"energy_eV": 3000, "distance_Å": {"r²SCAN": 0.543, "LDA": 0.542, "PBE0": 0.543, "ωB97M-V": 0.543, "Hartree–Fock": 0.543, "ZBL": 0.565, "Kr–C": 0.537, "Molière": 0.585}, "formulas'_errors_in_%_of_r²SCAN's_distance": {"ZBL": 4.1, "Kr–C": -1.0, "Molière": 7.8}, "of_the_methods_but_Hartree–Fock": {"spread_in_%_of_r²SCAN's_distance": 0.1, "against_ZBL": "all stop the atoms closer together"}}]}, "momentum_transfer_cross_section": {"about": "The classical scattering integral of 1 − cos θ over the impact area, at that energy in the centre-of-mass frame, by our own quadrature. A calculated curve counts only where it's positive, so the pair's attraction is left out. The nuclear stopping is the energy that the moving atom loses to one at rest, integrated over the impact area, and so is that area times half its loss in a head-on collision. It's for the elements' mean masses, and leaves out electronic stopping.", "values": [{"energy_eV": 100, "area_Å²": {"r²SCAN": 5.42, "LDA": 5.34, "PBE0": 5.42, "ωB97M-V": 5.43, "MP2": 5.45, "CCSD(T)": 5.47, "ZBL": 6.08, "Kr–C": 5.06, "Molière": 5.44}, "formulas'_errors_in_%_of_r²SCAN's_area": {"ZBL": 12.2, "Kr–C": -6.5, "Molière": 0.5}, "nuclear_stopping": {"Cd on Re": {"energy_in_the_laboratory_eV": 160, "eV_Å²": {"r²SCAN": 408.0, "ZBL": 458.0}}, "Re on Cd": {"energy_in_the_laboratory_eV": 266, "eV_Å²": {"r²SCAN": 675.0, "ZBL": 758.0}}}}, {"energy_eV": 300, "area_Å²": {"r²SCAN": 3.48, "LDA": 3.46, "PBE0": 3.48, "ωB97M-V": 3.48, "ZBL": 3.86, "Kr–C": 3.36, "Molière": 3.74}, "formulas'_errors_in_%_of_r²SCAN's_area": {"ZBL": 10.9, "Kr–C": -3.5, "Molière": 7.3}, "nuclear_stopping": {"Cd on Re": {"energy_in_the_laboratory_eV": 481, "eV_Å²": {"r²SCAN": 787.0, "ZBL": 872.0}}, "Re on Cd": {"energy_in_the_laboratory_eV": 797, "eV_Å²": {"r²SCAN": 1300.0, "ZBL": 1440.0}}}}, {"energy_eV": 1000, "area_Å²": {"r²SCAN": 2.03, "LDA": 2.03, "PBE0": 2.03, "ωB97M-V": 2.04, "ZBL": 2.22, "Kr–C": 1.98, "Molière": 2.29}, "formulas'_errors_in_%_of_r²SCAN's_area": {"ZBL": 9.1, "Kr–C": -2.6, "Molière": 12.7}, "nuclear_stopping": {"Cd on Re": {"energy_in_the_laboratory_eV": 1604, "eV_Å²": {"r²SCAN": 1530.0, "ZBL": 1670.0}}, "Re on Cd": {"energy_in_the_laboratory_eV": 2656, "eV_Å²": {"r²SCAN": 2540.0, "ZBL": 2770.0}}}}, {"energy_eV": 3000, "area_Å²": {"r²SCAN": 1.15, "LDA": 1.15, "PBE0": 1.15, "ωB97M-V": 1.15, "ZBL": 1.25, "Kr–C": 1.12, "Molière": 1.33}, "formulas'_errors_in_%_of_r²SCAN's_area": {"ZBL": 8.0, "Kr–C": -2.6, "Molière": 15.5}, "nuclear_stopping": {"Cd on Re": {"energy_in_the_laboratory_eV": 4811, "eV_Å²": {"r²SCAN": 2610.0, "ZBL": 2820.0}}, "Re on Cd": {"energy_in_the_laboratory_eV": 7969, "eV_Å²": {"r²SCAN": 4320.0, "ZBL": 4660.0}}}}]}, "electronic_states": {"about": "In r²SCAN. The screening is the energy as a share of the bare nuclei's repulsion. The spin is the excess of electrons with one spin over those with the other, or 2S. Where S² is well over S(S + 1), the determinant mixes several spin states, and its spin needn't be the true ground state's. Other methods' spins are given where their lowest configuration's differs. A dipole is positive if the second atom's end is. The next configuration's energy is over the lowest's, and is given only where one that was run lies within 1 eV. It has to differ in its numbers of σ, π, δ or φ electrons, or of doubly filled orbitals.", "values": [{"distance_Å": 0.4, "screening": 0.0618, "electrons": "43 σ, 51 π, 24 δ, 5 φ", "spin": 3, "S²": 4.68, "highest_filled_level_eV": -5.02, "dipole_D": -0.44, "next_configuration_eV": 0.52, "starts_tried": 20}, {"distance_Å": 0.45, "screening": 0.0481, "electrons": "43 σ, 52 π, 24 δ, 4 φ", "spin": 1, "S²": 0.75, "highest_filled_level_eV": -4.94, "dipole_D": 1.96, "next_configuration_eV": 0.35, "starts_tried": 15}, {"distance_Å": 0.5, "screening": 0.0379, "electrons": "43 σ, 52 π, 24 δ, 4 φ", "spin": 1, "S²": 0.75, "highest_filled_level_eV": -4.83, "dipole_D": 2.19, "next_configuration_eV": 0.57, "starts_tried": 17}, {"distance_Å": 0.6, "screening": 0.0247, "electrons": "44 σ, 51 π, 24 δ, 4 φ", "spin": 1, "S²": 1.66, "highest_filled_level_eV": -5.17, "dipole_D": 0.48, "next_configuration_eV": 0.32, "starts_tried": 17}, {"distance_Å": 0.7, "screening": 0.0165, "electrons": "45 σ, 50 π, 24 δ, 4 φ", "spin": 3, "S²": 3.76, "highest_filled_level_eV": -4.87, "dipole_D": 1.42, "spin_in_other_methods": {"LDA": 1, "PBE0": 1, "ωB97M-V": 1}, "next_configuration_eV": 0.03, "starts_tried": 18}, {"distance_Å": 0.8, "screening": 0.0111, "electrons": "45 σ, 50 π, 24 δ, 4 φ", "spin": 3, "S²": 3.76, "highest_filled_level_eV": -4.75, "dipole_D": 0.77, "spin_in_other_methods": {"LDA": 1}, "next_configuration_eV": 0.23, "starts_tried": 22}, {"distance_Å": 0.9, "screening": 0.00748, "electrons": "45 σ, 50 π, 24 δ, 4 φ", "spin": 3, "S²": 3.76, "highest_filled_level_eV": -4.83, "dipole_D": 0.82, "next_configuration_eV": 0.51, "starts_tried": 21}, {"distance_Å": 1.0, "screening": 0.00516, "electrons": "45 σ, 50 π, 24 δ, 4 φ", "spin": 3, "S²": 3.76, "highest_filled_level_eV": -5.01, "dipole_D": 1.18, "next_configuration_eV": 0.84, "starts_tried": 19}, {"distance_Å": 1.1, "screening": 0.00362, "electrons": "45 σ, 50 π, 24 δ, 4 φ", "spin": 3, "S²": 3.76, "highest_filled_level_eV": -5.14, "dipole_D": 1.54, "starts_tried": 19}, {"distance_Å": 1.2, "screening": 0.00258, "electrons": "45 σ, 50 π, 24 δ, 4 φ", "spin": 3, "S²": 3.76, "highest_filled_level_eV": -5.1, "dipole_D": 1.63, "starts_tried": 20}, {"distance_Å": 1.3, "screening": 0.00185, "electrons": "45 σ, 50 π, 24 δ, 4 φ", "spin": 3, "S²": 3.76, "highest_filled_level_eV": -4.97, "dipole_D": 1.3, "next_configuration_eV": 0.81, "starts_tried": 19}, {"distance_Å": 1.4, "screening": 0.00134, "electrons": "45 σ, 50 π, 24 δ, 4 φ", "spin": 3, "S²": 3.76, "highest_filled_level_eV": -4.41, "dipole_D": 0.78, "next_configuration_eV": 0.17, "starts_tried": 24}, {"distance_Å": 1.5, "screening": 0.00097, "electrons": "45 σ, 51 π, 23 δ, 4 φ", "spin": 3, "S²": 3.83, "highest_filled_level_eV": -4.2, "dipole_D": 1.56, "next_configuration_eV": 0.39, "starts_tried": 28}, {"distance_Å": 1.6, "screening": 0.000698, "electrons": "45 σ, 52 π, 22 δ, 4 φ", "spin": 3, "S²": 3.88, "highest_filled_level_eV": -4.17, "dipole_D": 2.1, "spin_in_other_methods": {"Hartree–Fock": 5}, "next_configuration_eV": 0.13, "starts_tried": 21}, {"distance_Å": 1.8, "screening": 0.00035, "electrons": "45 σ, 52 π, 22 δ, 4 φ", "spin": 3, "S²": 3.85, "highest_filled_level_eV": -3.98, "dipole_D": 1.22, "spin_in_other_methods": {"Hartree–Fock": 5, "MP2": 5}, "next_configuration_eV": 0.28, "starts_tried": 20}, {"distance_Å": 2.0, "screening": 0.000168, "electrons": "46 σ, 51 π, 22 δ, 4 φ", "spin": 5, "S²": 8.83, "highest_filled_level_eV": -4.13, "dipole_D": 0.56, "spin_in_other_methods": {"LDA": 3}, "next_configuration_eV": 0.2, "starts_tried": 21}, {"distance_Å": 2.2, "screening": 6.95e-05, "electrons": "46 σ, 51 π, 22 δ, 4 φ", "spin": 5, "S²": 8.84, "highest_filled_level_eV": -3.9, "dipole_D": 0.51, "spin_in_other_methods": {"Hartree–Fock": 7}, "next_configuration_eV": 0.24, "starts_tried": 20}, {"distance_Å": 2.4, "screening": 2.41e-05, "electrons": "46 σ, 51 π, 22 δ, 4 φ", "spin": 5, "S²": 8.85, "highest_filled_level_eV": -3.67, "dipole_D": 0.38, "spin_in_other_methods": {"Hartree–Fock": 7}, "next_configuration_eV": 0.07, "starts_tried": 19}, {"distance_Å": 2.6, "screening": 2.8e-06, "electrons": "47 σ, 50 π, 22 δ, 4 φ", "spin": 5, "S²": 8.79, "highest_filled_level_eV": -4.11, "dipole_D": -1.05, "next_configuration_eV": 0.11, "starts_tried": 19}, {"distance_Å": 2.8, "screening": -8.02e-06, "electrons": "47 σ, 50 π, 22 δ, 4 φ", "spin": 5, "S²": 8.79, "highest_filled_level_eV": -4.21, "dipole_D": -0.96, "next_configuration_eV": 0.32, "starts_tried": 20}]}, "convergence_with_the_basis": [{"distance_Å": 0.5, "r²SCAN_eV": {"double_zeta": 3966.6, "triple_zeta": 3930.9, "quadruple_zeta": 3920.4}, "triple_over_quadruple_in_%": 0.3}, {"distance_Å": 1.0, "r²SCAN_eV": {"double_zeta": 273.3, "triple_zeta": 267.5, "quadruple_zeta": 265.4}, "triple_over_quadruple_in_%": 0.8}, {"distance_Å": 1.5, "r²SCAN_eV": {"double_zeta": 34.26, "triple_zeta": 33.51, "quadruple_zeta": 33.27}, "triple_over_quadruple_in_%": 0.7}, {"distance_Å": 2.0, "r²SCAN_eV": {"double_zeta": 4.455, "triple_zeta": 4.345, "quadruple_zeta": 4.32}, "triple_over_quadruple_in_%": 0.6}], "against_VASP": {"about": "How close VASP's PAW files can come. These are other runs than those above: r²SCAN without spin and with Fermi smearing of 0.3 eV, for the pair and its atoms, so that both codes treat spin and occupations alike. The values are free energies. VASP had its PBE-made files, a cubic box of 11 Å and the stated cutoff. Its error is against PySCF with all electrons, and includes those of its frozen cores, its overlapping spheres, its cutoff and its box, and that of PySCF's basis. The box's reached 3.5% in tests with Cs, at 3 eV. VASP's error is given as a percentage only where the all-electron repulsion is over 3 eV. A null is a run that didn't converge or finish, as VASP's may not where its spheres overlap far.", "values": [{"distance_Å": 1.1, "all_electrons_eV": 168.0, "VASP_eV": {"Cd and Re at 400 eV": 97.03, "Cd and Re_pv at 400 eV": 168.0, "Cd_sv_GW and Re_sv_GW at 900 eV": 186.2}, "error_in_%": {"Cd and Re at 400 eV": -42.3, "Cd and Re_pv at 400 eV": 0.0, "Cd_sv_GW and Re_sv_GW at 900 eV": 10.8}}, {"distance_Å": 1.2, "all_electrons_eV": 108.5, "VASP_eV": {"Cd and Re at 400 eV": 65.96, "Cd and Re_pv at 400 eV": 112.0, "Cd_sv_GW and Re_sv_GW at 900 eV": 117.3}, "error_in_%": {"Cd and Re at 400 eV": -39.2, "Cd and Re_pv at 400 eV": 3.2, "Cd_sv_GW and Re_sv_GW at 900 eV": 8.1}}, {"distance_Å": 1.3, "all_electrons_eV": 70.82, "VASP_eV": {"Cd and Re at 400 eV": 46.38, "Cd and Re_pv at 400 eV": 75.04, "Cd_sv_GW and Re_sv_GW at 900 eV": 74.5}, "error_in_%": {"Cd and Re at 400 eV": -34.5, "Cd and Re_pv at 400 eV": 6.0, "Cd_sv_GW and Re_sv_GW at 900 eV": 5.2}}, {"distance_Å": 1.4, "all_electrons_eV": 46.49, "VASP_eV": {"Cd and Re at 400 eV": 33.67, "Cd and Re_pv at 400 eV": 50.42, "Cd_sv_GW and Re_sv_GW at 900 eV": 47.91}, "error_in_%": {"Cd and Re at 400 eV": -27.6, "Cd and Re_pv at 400 eV": 8.4, "Cd_sv_GW and Re_sv_GW at 900 eV": 3.0}}, {"distance_Å": 1.5, "all_electrons_eV": 30.55, "VASP_eV": {"Cd and Re at 400 eV": 24.47, "Cd and Re_pv at 400 eV": 33.59, "Cd_sv_GW and Re_sv_GW at 900 eV": 31.11}, "error_in_%": {"Cd and Re at 400 eV": -19.9, "Cd and Re_pv at 400 eV": 10.0, "Cd_sv_GW and Re_sv_GW at 900 eV": 1.9}}, {"distance_Å": 1.6, "all_electrons_eV": 19.94, "VASP_eV": {"Cd and Re at 400 eV": 17.27, "Cd and Re_pv at 400 eV": 22.03, "Cd_sv_GW and Re_sv_GW at 900 eV": 20.21}, "error_in_%": {"Cd and Re at 400 eV": -13.4, "Cd and Re_pv at 400 eV": 10.5, "Cd_sv_GW and Re_sv_GW at 900 eV": 1.3}}, {"distance_Å": 1.8, "all_electrons_eV": 7.995, "VASP_eV": {"Cd and Re at 400 eV": 7.628, "Cd and Re_pv at 400 eV": 8.796, "Cd_sv_GW and Re_sv_GW at 900 eV": 8.069}, "error_in_%": {"Cd and Re at 400 eV": -4.6, "Cd and Re_pv at 400 eV": 10.0, "Cd_sv_GW and Re_sv_GW at 900 eV": 0.9}}, {"distance_Å": 2.0, "all_electrons_eV": 2.546, "VASP_eV": {"Cd and Re at 400 eV": 2.578, "Cd and Re_pv at 400 eV": 2.84, "Cd_sv_GW and Re_sv_GW at 900 eV": 2.561}}, {"distance_Å": 2.2, "all_electrons_eV": 0.177, "VASP_eV": {"Cd and Re at 400 eV": 0.232, "Cd and Re_pv at 400 eV": 0.293, "Cd_sv_GW and Re_sv_GW at 900 eV": 0.184}}, {"distance_Å": 2.4, "all_electrons_eV": -0.735, "VASP_eV": {"Cd and Re at 400 eV": -0.704, "Cd and Re_pv at 400 eV": -0.682, "Cd_sv_GW and Re_sv_GW at 900 eV": -0.724}}]}, "notes_on_the_results": {"doubts": ["At 2.4 Å a coupled-cluster amplitude is over 0.25, so one determinant describes the pair poorly, and MP2 and CCSD(T) are less sure there."]}, "run_times": ["a free atom's levels in PySCF, in r²SCAN and then Hartree–Fock, to choose its frozen core, 2 runs (1 atoms): 3 to 19 s each on 16 vCPUs (AMD EPYC).", "all-electron runs of a free atom in PySCF: a search of its configurations in r²SCAN, and then LDA, PBE0, ωB97M-V, Hartree–Fock, MP2 and CCSD(T), 2 runs (1 atoms): 19 to 161 s each on 16 vCPUs (AMD EPYC, Intel Xeon).", "all-electron runs of the pair at each distance in PySCF: a search of its configurations in r²SCAN, and then LDA, PBE0, ωB97M-V, Hartree–Fock, MP2 and CCSD(T) (2 atoms): 9,301 s on 32 vCPUs (Intel Xeon).", "a search of the pair's configurations, in all-electron Hartree–Fock in PySCF (2 atoms): 5,826 s on 32 vCPUs (Intel Xeon).", "all-electron runs of a free atom in PySCF, from each high-spin filling of its s and d orbitals: r²SCAN, LDA, PBE0, ωB97M-V, Hartree–Fock, MP2 and CCSD(T) (1 atoms): 150 s on 16 vCPUs (AMD EPYC).", "all-electron r²SCAN single points without spin in PySCF, of the pair and its atoms (2 atoms): 392 s on 16 vCPUs (Intel Xeon)."]}